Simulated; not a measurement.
{"formula": "Y2Co3NiP4", "space_group": "P-4m2", "property": "electric field gradients and quadrupole couplings", "method": {"name": "r²SCAN", "program": "our DFT code", "known_error": "In our tests on 74 crystals, none a known magnet or with a U, 83 quadrupole couplings lay typically 10% from the measured ones, but small ones can be far off, and in four salts with nearly degenerate d orbitals Fe's Mössbauer splittings were mostly 1.6 to 3 times too large."}, "notes": ["The gradients are for atoms at rest. Vzz is the tensor's principal value of largest size. A coupling is the size of eQVzz/h, for the isotope's tabulated quadrupole moment Q (Stone, IAEA, INDC(NDS)-0833, 2021). A site's number counts its element's sites in the structure's order.", "The gradient at Ni is less sure than the known error says. In our repeats of gradients over 0.3 × 10²¹ V/m² that passed our other checks, our DFT code's and VASP's sizes differed by over a quarter at 17 of 48 sites of Ni and 12 of 44 of Ir, against 4% of all others.", "The gradients are those of the magnetic state, whose order, uneven filling of the orbitals or slight distortion can give a site a gradient or an asymmetry that the structure's symmetry forbids. Where it makes a site's atoms differ, the largest is given. An NQR line leaves out the hyperfine field of that order, which would split it.", "The remaining notes are on the crystal's structure and ground state.", "r²SCAN puts the magnetic metals Cr, Fe and Co too low in energy beside many of their compounds, so one that has been made can seem unstable, most of all where that element is among its competing phases.", "r²SCAN can give a metal moments that are too large, or that the real one lacks, and can choose the wrong order."], "caution": "Some of these results are doubtful; see the notes after them.", "structure": {"cell": {"a": 3.913, "c": 9.052}, "sites": [["Y", "2g", 0, 0.5, 0.2559], ["Co", "1a", 0, 0, 0], ["Co", "2g", 0, 0.5, 0.6116], ["Ni", "1b", 0.5, 0.5, 0], ["P", "1c", 0.5, 0.5, 0.5], ["P", "1d", 0, 0, 0.5], ["P", "2g", 0, 0.5, 0.8612]], "relaxed_in": "r²SCAN", "starting_structure": "a calculated one from the Alexandria database"}, "values": {"sites": {"Y": {"Vzz_1e21_V_per_m2": -0.38, "asymmetry": 0.51}, "Co1": {"Vzz_1e21_V_per_m2": -5.43, "asymmetry": 0.0, "Vzz_axis": "along c", "isotope": "59Co", "quadrupole_coupling_size_MHz": 55.1, "highest_NQR_line_MHz": 11.8}, "Co2": {"Vzz_1e21_V_per_m2": -2.38, "asymmetry": 0.1, "Vzz_axis": "along c (towards a neighbouring P)", "isotope": "59Co", "quadrupole_coupling_size_MHz": 24.2, "highest_NQR_line_MHz": 5.17}, "Ni": {"Vzz_1e21_V_per_m2": -3.49, "asymmetry": 0.0, "isotope": "61Ni", "quadrupole_coupling_size_MHz": 13.7, "highest_NQR_line_MHz": 6.83}, "P1": {"Vzz_1e21_V_per_m2": -3.64, "asymmetry": 0.0}, "P2": {"Vzz_1e21_V_per_m2": -3.91, "asymmetry": 0.0}, "P3": {"Vzz_1e21_V_per_m2": 0.52, "asymmetry": 0.57}}}, "ground_state": {"method": "r²SCAN", "program": "our DFT code", "energy_above_hull_meV_per_atom": 22, "magnetic_order": "antiferromagnetic"}, "notes_on_the_results": {"notes": ["By Löwdin's projections, Co1's d orbitals hold 7.92 electrons, and dxy + dx²−y² − (dxz + dyz)/2 − dz² is −0.17, with z along the axis of Vzz; Co2's d orbitals hold 8.05 electrons, and dxy + dx²−y² − (dxz + dyz)/2 − dz² is −0.10, with z along the axis of Vzz. These counts move charge from anions to cations, so they compare only between sites with like neighbours, and to about 0.03 electron. A positive imbalance makes Vzz more positive, but uneven p orbitals, which aren't counted, often outweigh it.", "At Y, Ni, P1, P2 and P3, a coarser mesh of k-points may change the gradient by up to a quarter, or by 0.04 × 10²¹ V/m² where it is small."]}, "run_times": {"this_property": ["Our DFT code, r²SCAN single point with electric field gradients, 2 runs (20 atoms, spin-polarised): 67 s (324 k-points) and 1.9 min (676 k-points) on 16 vCPUs (AMD EPYC).", "Our DFT code, r²SCAN single point (20 atoms, 324 k-points, spin-polarised): 78 s on 16 vCPUs (AMD EPYC).", "Together these used 70 vCPU-minutes."]}}